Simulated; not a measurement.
{"formula": "Ba2In2Se5", "space_group": "Pbca", "property": "relaxed structure and ground state", "method": {"name": "PBE", "program": "dft", "in_general": "The crystal is relaxed with density functional theory in a plane-wave PAW code, using PBE, a GGA functional, with spin. DFT starts from a learned potential's guess (PET-MAD or PET-OMat) where that lies near the starting structure, and from the starting structure too where the guess goes far. A few collinear magnetic orders are tried wherever a moment survives, and the relaxation keeps the starting symmetry unless such an order lowers it. All this is at 0 K, for perfectly ordered crystals, without zero-point energy, spin–orbit coupling, a Hubbard U or long-range dispersion forces."}, "values": {"volume_Å3_per_atom": 32.28, "density_g_per_cm3": 5.14, "formation_energy_eV_per_atom": -1.276, "band_gap_eV": 1.39, "least_direct_gap_eV": 1.39, "magnetic_order": "none"}, "structure": {"cell": {"a": 12.491, "b": 13.864, "c": 13.422}, "sites": [["Ba", "8c", 0.0003, 0.1947, 0.0261], ["Ba", "8c", 0.2519, 0.6885, 0.7476], ["In", "8c", 0.0588, 0.5517, 0.1998], ["In", "8c", 0.226, 0.03, 0.4666], ["Se", "8c", 0.005, 0.7287, 0.222], ["Se", "8c", 0.0702, 0.5712, 0.889], ["Se", "8c", 0.0905, 0.0244, 0.8807], ["Se", "8c", 0.2385, 0.0397, 0.1463], ["Se", "8c", 0.239, 0.2146, 0.49]], "relaxed_in": "PBE", "starting_structure": "a measured one from the Crystallography Open Database", "before_relaxation": {"space_group": "Pbca", "cell": {"a": 12.225, "b": 13.657, "c": 13.182}, "sites": [["Ba", "8c", 0.0049, 0.1926, 0.0299], ["Ba", "8c", 0.2496, 0.6904, 0.744], ["In", "8c", 0.0602, 0.5511, 0.1957], ["In", "8c", 0.2281, 0.0267, 0.4651], ["Se", "8c", 0.0022, 0.7264, 0.2174], ["Se", "8c", 0.0675, 0.5734, 0.8928], ["Se", "8c", 0.0906, 0.0261, 0.876], ["Se", "8c", 0.2334, 0.0431, 0.1449], ["Se", "8c", 0.2403, 0.2113, 0.4874]]}}, "measured": ["Measured at an unlisted temperature: a = 12.225 Å, b = 13.657 Å and c = 13.182 Å (Eisenmann and Hofmann, Zeitschrift für anorganische und allgemeine Chemie 580, 151, 1990; COD 1539701). The relaxed volume is 5.6% larger. In the measured cell, the relaxed fractional coordinates put every atom within 0.09 Å of its measured place."], "notes_on_the_results": {"notes": ["Relaxed Ba₂In₂Se₅: space group Pbca, 72 atoms in the primitive cell, 32.28 Å³ per atom, 5.14 g/cm³", "Neighbours: Ba1 has 8 Se (7 at 3.26 to 3.55 and 1 at 4.01 Å). Ba2 has 8 Se (7 at 3.31 to 3.52 and 1 at 4.01 Å) [1 more Se at 4.67 Å]. In1 and In2 have 4 Se at 2.56 to 2.68 Å [InSe₄, with angles of 95 to 129°]. Se1 and Se5 have 1 In at 2.56 to 2.58 Å and 4 Ba at 3.27 to 3.52 Å. Se2 has 2 In at 2.62 and 2.63 Å (107° apart) and 2 Ba at 3.38 and 3.55 Å. Se3 has 2 In at 2.67 and 2.68 Å (114° apart) and 3 Ba (1 at 3.26, 1 at 3.47 and 1 at 3.50 Å). Se4 has 2 In at 2.64 Å (96° apart) and 3 Ba (1 at 3.45 and 2 at 4.01 Å). The shortest In–In distance is 3.93 Å.", "Formation energy: −1.276 eV per atom, from bcc Ba (space group Im-3m), tetragonal In (space group I4/mmm) and trigonal Se (space group P3_121).", "Magnetism: no moments survive from a start with parallel spins.", "Band gap (PBE): 1.39 eV, direct, at Γ."]}, "run_times": {"this_calculation": ["The learned potential PET-MAD, first guess at the structure, which DFT may not use (72 atoms): 16 s on 4 vCPUs (Intel Xeon).", "PBE single point, 2 runs (72 atoms): 35 s (3×3×3 k-mesh) and 38 s (4 k-points, spin-polarised) on 16 vCPUs (AMD EPYC).", "PBE relaxation (72 atoms, 4 k-points, 6 steps): 39 s on 16 vCPUs (AMD EPYC).", "PBE single point with band energies, 2 runs (72 atoms, 4 k-points): 39 s (bands at 7 k-points) and 2.8 min (bands at 48 k-points) on 16 vCPUs (AMD EPYC).", "Together these used 87 vCPU-minutes."]}}